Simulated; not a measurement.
{"formula": "CaCeN2", "space_group": "I4_1/amd", "property": "relaxed structure and formation energy", "method": {"name": "r²SCAN", "program": "dft", "known_error": "On compounds other than oxides and halides in our tests, it missed measured formation enthalpies by 0.06 eV per atom and volumes by 1.6% on average. Its competing phases and elements may have used any of our builds. Put on one zero, their energies agreed within 0.13 meV per atom in nine of ten, but about one magnetic run in fifty ended in another state."}, "notes": ["A learned potential took the relaxation's first steps, and DFT finished it. No distortion of lower symmetry was looked for, except any that an order of spins or orbitals brings, so the crystal may be unstable against one.", "The hull is built from a list of measured and predicted phases of these elements, in the same method. Most of those were relaxed by a learned potential and then loosely by DFT, which in a few left the potential's cell as it was.", "The formation energy is relative to fcc Ca, fcc Ce and N₂ molecules.", "The gap in r²SCAN is typically 20 to 30% too narrow, by our tests."], "structure": {"origin_choice": 2, "cell": {"a": 4.967, "c": 10.132}, "sites": [["Ca", "4a", 0, 0.75, 0.125], ["Ce", "4b", 0, 0.25, 0.375], ["N", "8e", 0, 0.25, 0.1453]], "relaxed_in": "r²SCAN", "before_relaxation": {"source": "a calculated one from the Alexandria database", "space_group": "I4_1/amd", "origin_choice": 2, "cell": {"a": 4.98, "c": 10.217}, "sites": [["Ca", "4a", 0, 0.75, 0.125], ["Ce", "4b", 0, 0.25, 0.375], ["N", "8e", 0, 0.25, 0.1464]]}}, "values": {"formation_energy_eV_per_atom": -1.518, "energy_above_hull_meV_per_atom": 0, "cohesive_energy_eV_per_atom": 5.43, "band_gap_eV": 1.53, "gap_is_direct": false, "least_direct_gap_eV": 1.58, "density_g_per_cm3": 5.53, "volume_Å3_per_atom": 15.62, "magnetic_order": "none", "dimensions_of_bonding": 3, "is_polar": false, "nearest_neighbours_Å": {"Ce–N": 2.33, "Ca–N": 2.49}, "neighbours": {"Ca": "6 N (4 at 2.49 and 2 at 2.74 Å) [CaN₆ octahedron, angles 85 to 95°]", "Ce": "6 N (2 at 2.33 and 4 at 2.49 Å), 8 Ca (4 at 3.51 and 4 at 3.55 Å) and 4 Ce at 3.55 Å [CeN₆ octahedron, angles 85 to 95°]", "N": "3 Ce (1 at 2.33 and 2 at 2.49 Å) and 3 Ca (2 at 2.49 and 1 at 2.74 Å)"}, "shortest_distances_of_other_pairs_Å": {"Ca–Ca": 3.55}, "lowest_mixture_of_other_formulas": [{"formula": "CaCe2N3", "space_group": "P6_3/mmc", "share_of_atoms": 0.667, "formation_energy_eV_per_atom": -1.544, "structure_is_from": "Alexandria"}, {"formula": "Ca4CeN4", "space_group": "C2/m", "share_of_atoms": 0.25, "formation_energy_eV_per_atom": -1.166, "structure_is_from": "Alexandria"}, {"formula": "CaN2", "space_group": "I4/mmm", "share_of_atoms": 0.083, "formation_energy_eV_per_atom": -0.648, "structure_is_from": "the Materials Project"}], "energy_above_that_mixture_meV_per_atom": -143}, "notes_on_the_results": {"notes": ["Through its 6 N, Ca shares edges with 4 Ca and 8 Ce, and corners with 4 Ca (Ca–N–Ca 171°) and 2 Ce. Through its 6 N, Ce shares edges with 8 Ca and 4 Ce, and corners with 2 Ca and 4 Ce (Ce–N–Ce 171°).", "Another structure of this formula, one built by analogy with a form of SrCeN₂, in space group R-3m, lies 4 meV per atom below the crystal, which counts as a tie, and has nearly the same volume.", "No moments survive from a start with parallel spins.", "The band gap is indirect, from a point near k = (0.07, 0.06, 0.79) to a point near k = (0.33, 0, 1). The least direct gap lies at a point near k = (0.13, 0, 0.83). Here k is in the reciprocal axes of the conventional cell."]}, "run_times": {"relaxation_and_ground_state": ["The learned potential PET-MAD, first guess at the structure, which DFT may not use (8 atoms): 9 s on 4 vCPUs (Intel Xeon).", "r²SCAN single point, 2 runs (8 atoms): 10 s (75 k-points, spin-polarised) and 11 s (288 k-points) on 4 vCPUs (Intel Xeon).", "r²SCAN relaxation (8 atoms, 75 k-points, 6 steps): 9 s on 4 vCPUs (Intel Xeon).", "r²SCAN single point with band energies, 3 runs (8 atoms, 75 k-points): from 7 s (bands at 17 k-points) to 11 s (bands at 57 k-points) on 4 vCPUs (Intel Xeon), summing to 26 s.", "Together these used 4.3 vCPU-minutes."]}}